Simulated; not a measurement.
{"what": "Modifying a surface, as before an etch: added HBr, on bare β-Si₃N₄(10-10)", "coverage": "6 HBr molecules in the cell, which is 4.5 per nm², or 1 for each (1×1) cell of the unreconstructed face", "series": "The coverage changes, through 1, 2, 3, 4, 6 and 9 in the cell.", "method": "Plane-wave PAW DFT in our DFT code, with a smooth cutoff centred on 570 eV, a Γ-centred 2×2 mesh, a dipole correction, and Gaussian smearing of 0.02 eV, extrapolated to zero. Slabs and gases were relaxed in r²SCAN+rVV10. RPBE, rev-vdW-DF2 and HSE06 are single points on the r²SCAN+rVV10 structures and lattice, and of those only rev-vdW-DF2 has dispersion. The cell keeps the untreated lattice, so a modified layer can be strained. Energies have no zero-point, thermal or spin–orbit terms, and none is a barrier. Each slab's energy had a search for lower electronic states, spin-polarised ones included (a lighter one in HSE06). Each gas is the lowest of a few shapes, in each functional's own lowest spin, which needn't be the measured ground state.", "starting_surface": "H₁₂N₄₈Si₃₆, over 132.4 Å². The slab was cut from the bulk crystal, with six planes of Si. Its lowest layers are held at the bulk's places, and their cut bonds are capped with H. Its top was annealed with the learned potential PET-MAD-S 1.6, and r²SCAN+rVV10 then chose among several forms. This is the cleaved face, on which half of the threefold Si atoms have sunk towards a fourth N. It has states in the gap.", "search": "Basin hopping with short anneals, on the learned potentials PET-MAD-XS and PET-MAD-S (1.6), which have no spin, tried 17,206 structures, with the added atoms on the surface, in its bonds and beneath it. From the lowest, 200 more were tried on another learned potential. The lowest structures from other starting surfaces, at a lower coverage (repeated at other sites), at a neighbouring coverage (after a further search) and with other added elements were also tried here, first on a learned potential. The surface's own atoms could move, but none was added or lost. A structure didn't count if a molecule had come off (but for a hydride that hydrogen bonds hold), if two like added atoms had bonded, if one lay among the held atoms, or if it stood over 6 Å above the starting top. DFT calculated 15 of them and relaxed 2, with PET-MAD-S choosing the optimiser's steps. The lowest in this cell needn't be the real surface's form, nor one that it can reach.", "known_errors": "This surface's values haven't been checked against measurements. On elemental metals, r²SCAN+rVV10 overbound 14 measured adatoms by a mean 12% of their bonds (0.41 eV), and RPBE erred by 5%. Against nine measured enthalpies of reactions among main-group gases, the bare electronic energies were off by a mean 2% (0.16 eV) in r²SCAN+rVV10, 8% in RPBE, 5% in rev-vdW-DF2 and 2% in HSE06. Against four of tungsten's fluorides, which also lack spin–orbit coupling, r²SCAN+rVV10 overbound by a mean 7% (0.9 eV). Removal energies haven't been checked against measurements, and aren't etch rates. They can jump by several eV between coverages, with how well the hole heals. Of about 1,600 whose remaining atoms another calculation also reached, a fifth were over 10% lower with the rest in its lowest known form. RPBE's removal energies can be far below the others'. In one test each on Si, TiN and HfO₂, relaxing the slabs in RPBE at its own volume raised them by 1, 5 and 19% (up to 0.65 eV), which closed under a fifth of that difference. A second search, twice as hard and from another seed, ended over 0.05 eV a cell above or below the first in 3 of 78 plain overlayers, and in 33 of 76 rebuilt layers. Those 33 differed by a median 3% of the mean reaction energy (0.04 eV), and four by over 10%. On the same structures and one k-point, VASP differed from our DFT code by a mean 0.7% in both 173 reaction energies (0.01 eV) and 100 removal energies (0.03 eV). Lower structures can still have been missed. A rebuilt layer's shift of levels depends on the structure that its search ended in, which all the methods share. In 76 such layers a second search moved it by a mean 22% (0.24 eV) in r²SCAN+rVV10, and by up to 2 eV, with a change of sign. It moved 78 plain overlayers' shifts by a mean 4%, and seven of those by 0.05 to 0.5 eV.", "lowest_structure_in_r²SCAN+rVV10": "Back bonds broken in the cell: 3. Added atoms that lie beneath a neighbour, other than H on N, O or a halogen: 0. Still whole: 0 of the 6 HBr.", "reaction_energies_eV (negative is downhill)": [{"reaction": "HBr(g) → HBr(surface, split or whole)", "mean_from_the_starting_surface": {"r²SCAN+rVV10": -3.67, "RPBE": -2.97, "rev-vdW-DF2": -3.43, "HSE06": -3.47}, "methods_on_its_sign": "they agree", "mean_from_4_to_6_in_the_cell": {"r²SCAN+rVV10": -2.57, "RPBE": -1.8, "rev-vdW-DF2": -2.4, "HSE06": -2.33}}], "taking_off_an_atom": {"about": "The energy to take one atom of the surface into the gas, alone or with ligands from within 5 Å. PET-MAD-S ranked up to 12 unlike atoms that have enough within that reach, mostly with only their own and the nearest others, and DFT relaxed what the easiest of those left behind. That had no further search, so each value is an upper bound on its reaction's energy in this cell. A lone atom was taken from a modified site. Bonds and moves are net changes, since a like atom can drop into the hole. Only these products were tried.", "from_this_surface": [{"leaves_as": "NH₃(g)", "its_unpaired_electrons_in_r²SCAN+rVV10": 0, "energy_eV": {"r²SCAN+rVV10": 6.97, "RPBE": 5.57, "rev-vdW-DF2": 6.47, "HSE06": 6.74}, "methods_on_the_sign": "they agree", "bonds_cut": {"Si–N": 2, "N–H": 2}, "its_ligands": "It had 1 of its 3 ligands, and took 2 from other atoms.", "atoms_tried": 2, "largest_move_of_the_rest_Å": 0.57}]}, "the_modified_layer": {"about": "All in r²SCAN+rVV10, as means over each group. For the surface's own atoms, two numbers are the values before and after the modification. Bonds are judged by distance. A back bond joins two of the starting surface's atoms, other than H and terminal groups, and counts as broken once it's 25% longer or another atom has gone into it. ICOHP (more negative for a stronger covalent bond, and not a bond energy) and the bond order ICOBI come from our DFT code's own, still provisional projection, and compare only between bonds of the same elements. Bader's charges are left out where their basins are in doubt. Löwdin's depend on the projection, and show only trends.", "added_atoms": [{"atoms": "6 Br, bonded to 1 Si", "height_over_those_Å": 2.15, "Bader_charge_e": -0.72, "Löwdin_charge_e": -0.22, "Br–Si": {"length_Å": 2.255, "ICOHP_eV": -6.32, "ICOBI": 0.85}}, {"atoms": "6 H, bonded to 1 N", "height_over_those_Å": 1.0, "Bader_charge_e": 0.41, "Löwdin_charge_e": 0.34, "H–N": {"length_Å": 1.012, "ICOHP_eV": -8.63, "ICOBI": 0.85}}], "lowest_and_highest_added_atom_over_the_starting_top_Å": [0.91, 2.67], "mean_distance_to_the_nearest_like_added_atom_Å": {"H": 2.9, "Br": 3.27}, "the_surface's_atoms": [{"atoms": "6 N, bonded to 1 H of the added atoms", "rise_Å": -0.09, "Bader_charge_e": [-2.28, -2.01], "change_of_Löwdin_charge_e": 0.03, "back_bonds_an_atom": {"before": 2.0, "kept": 2.0}, "kept_back_bonds": {"to": "Si", "length_Å": [1.614, 1.706], "ICOHP_eV": [-10.63, -8.46], "ICOBI": [1.145, 0.818]}}, {"atoms": "6 Si, bonded to 1 Br of the added atoms", "rise_Å": 0.74, "Bader_charge_e": [3.12, 3.1], "change_of_Löwdin_charge_e": -0.16, "back_bonds_an_atom": {"before": 3.5, "kept": 3.0, "broken": 0.5}, "kept_back_bonds": {"to": "N", "length_Å": [1.666, 1.722], "ICOHP_eV": [-9.27, -8.1], "ICOBI": [0.964, 0.812]}}], "broken_back_bonds_in_the_cell": 3}, "levels_eV": {"about": "The edges are the highest filled and lowest empty levels on the mesh, from the vacuum over the top face. The whole slab's are often states of its untreated back, so the upper half's take only levels with a third or more of their weight above about the starting slab's middle, and can jump by 1 eV or more as a level crosses that share. They are a thin slab's, which may be surface states, and aren't the bulk's ionisation energy or electron affinity.", "edges": {"r²SCAN+rVV10": {"before": {"whole_slab": [-5.14, -3.24], "upper_half": [-5.14, -3.24]}, "after": {"whole_slab": [-6.24, -1.81], "upper_half": [-6.24, -1.81]}}, "HSE06": {"before": {"whole_slab": [-5.7, -2.94], "upper_half": [-5.7, -2.94]}, "after": {"whole_slab": [-6.9, -1.59], "upper_half": [-6.9, -1.59]}}}, "rise_of_the_vacuum_level_over_the_held_atoms'_potential": {"r²SCAN+rVV10": -0.48, "RPBE": -0.41, "rev-vdW-DF2": -0.52, "HSE06": -0.5}}, "other_structures": {"others_that_r²SCAN+rVV10_relaxed_to_within_0.01_to_0.2_eV_a_cell": 1}, "structure": {"about": "Relaxed in r²SCAN+rVV10, in Cartesian Å, and without its 36 deepest atoms.", "cell": [[11.558, 0.0, 0.0], [-1.572, 11.451, 0.0], [0.0, 0.0, 26.0]], "added": ["Br 1.16 0.21 11.04", "Br 8.35 4.03 11.04", "Br 3.97 7.85 11.04", "Br 9.55 0.99 10.87", "Br 0.80 8.62 10.87", "Br 5.18 4.81 10.87", "H 1.91 3.24 9.29", "H 4.71 10.88 9.29", "H 9.09 7.05 9.29", "H 4.09 1.33 9.29", "H -0.27 5.14 9.29", "H 6.91 8.96 9.29"], "others": ["Si -0.81 11.20 8.87", "Si 7.94 3.57 8.87", "Si 3.57 7.39 8.86", "Si 10.05 1.57 8.76", "Si 1.30 9.20 8.76", "Si 5.67 5.38 8.76", "N 0.78 10.78 8.34", "N 0.13 1.27 8.34", "N 9.53 3.15 8.34", "N 5.16 6.97 8.34", "N 2.94 8.90 8.34", "N 7.31 5.09 8.34", "N 1.98 3.36 8.29", "N 9.16 7.18 8.29", "N 4.78 11.00 8.29", "N -0.21 5.27 8.29", "N 4.17 1.45 8.29", "N 6.98 9.08 8.29", "N 2.49 6.16 8.24", "N 6.87 2.35 8.24", "N 9.67 9.98 8.24", "N 4.67 4.24 8.00", "N 0.29 8.06 8.00", "N 9.04 0.43 8.00", "Si 3.01 4.57 7.67", "Si 7.39 0.75 7.67", "Si 10.19 8.39 7.67", "Si 0.84 6.47 7.67", "Si 5.22 2.65 7.67", "Si 8.02 10.28 7.67", "Si 3.26 0.39 7.30", "Si 10.44 4.21 7.30", "Si 1.07 2.31 7.30", "Si 3.87 9.94 7.30", "Si 6.07 8.03 7.30", "Si 8.25 6.13 7.30", "N 2.12 1.29 6.36", "N 4.92 8.93 6.36", "N 9.30 5.11 6.36", "N -0.06 3.21 6.35", "N 2.74 10.84 6.35", "N 7.12 7.03 6.35", "N 2.86 4.42 5.95", "N 7.24 0.60 5.95", "N 10.04 8.23 5.95", "N 0.70 6.31 5.95", "N 5.07 2.49 5.95", "N 7.88 10.13 5.95", "Si 6.14 1.52 5.00", "Si 6.75 11.06 5.00", "Si 3.95 3.42 5.00", "Si 8.94 9.15 5.00", "Si -0.43 7.24 5.00", "Si 1.76 5.33 5.00", "Si 2.61 10.73 4.63", "Si 4.80 8.82 4.63", "Si 2.00 1.19 4.63", "Si 6.99 6.91 4.63", "Si 9.18 5.00 4.63", "Si -0.19 3.10 4.63"]}, "run_times": ["r²SCAN+rVV10 relaxation of the starting surface in our DFT code, with other functionals' single points (96 atoms): 328 s on 16 vCPUs (AMD EPYC).", "r²SCAN+rVV10 relaxations of a gas in our DFT code, with other functionals' single points, 2 runs (2 to 4 atoms): 56 to 320 s each on 8 vCPUs (AMD EPYC).", "relaxations with the treatment undone, on the learned potential PET-MAD-S (1.6): 33 s on 16 vCPUs (AMD EPYC 9755).", "HSE06 single points in our DFT code, from r²SCAN+rVV10's states (96 atoms): 635 s on 32 vCPUs (Intel Xeon).", "basin hopping on the learned potentials PET-MAD-XS and PET-MAD-S (1.6), 3 runs (108 atoms): 1,984 to 2,013 s each on 16 vCPUs (Intel Xeon).", "random changes to structures, with no calculation: 10 s on 4 vCPUs (AMD EPYC).", "relaxations with a learned potential, and not DFT, 3 runs (108 atoms): 1 to 11 s each on one shared H100.", "r²SCAN+rVV10 relaxations of a coverage's candidates in our DFT code, with other functionals' single points (108 atoms): 1,220 s on 16 vCPUs (AMD EPYC 9755).", "r²SCAN+rVV10 relaxations of the surfaces that products leave behind, in our DFT code, with other functionals' single points (104 atoms): 460 s on 16 vCPUs (AMD EPYC).", "HSE06 single points in our DFT code, from r²SCAN+rVV10's states (108 atoms): 57 s on one H100."]}